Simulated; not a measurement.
{"formula": "RbI", "space_group": "Fm-3m", "property": "relaxed structure and ground state", "method": {"name": "BEEF-vdW", "program": "VASP 6.6.1", "in_general": "The crystal is relaxed with density functional theory in VASP, a plane-wave PAW code, using BEEF-vdW, a nonlocal van der Waals functional that was trained on molecules, solids and surfaces, with spin. DFT starts from a learned potential's guess (PET-MAD or PET-OMat) where that lies near the starting structure, and from the starting structure too where the guess goes far. A few collinear magnetic orders are tried wherever a moment survives, and the relaxation keeps the starting symmetry unless such an order lowers it. All this is at 0 K, for perfectly ordered crystals, without zero-point energy, spin–orbit coupling or a Hubbard U. VASP gives the energies, forces and stresses, and our own optimiser moves the atoms and the cell, with the stress corrected for the finite cutoff.", "caveats": ["Spin–orbit coupling, which is left out, may narrow this gap. In our tests on 207 iodides, pooled over methods from PBE and r²SCAN to hybrids and G₀W₀, it took 0.2 eV off the gap in the median, and up to 0.5."]}, "structure": {"cell": {"a": 7.563}, "sites": [["Rb", "4a", 0, 0, 0], ["I", "4b", 0.5, 0.5, 0.5]], "relaxed_in": "BEEF-vdW", "starting_structure": "a measured one from the Crystallography Open Database", "before_relaxation": {"space_group": "Fm-3m", "cell": {"a": 7.329}, "sites": [["Rb", "4a", 0, 0, 0], ["I", "4b", 0.5, 0.5, 0.5]]}}, "values": {"volume_Å3_per_atom": 54.08, "density_g_per_cm3": 3.26, "formation_energy_eV_per_atom": -1.585, "band_gap_eV": 3.81, "least_direct_gap_eV": 3.81, "magnetic_order": "none"}, "measured": ["Measured at an unlisted temperature: a = 7.342 Å (Wyckoff, Crystal Structures, volume 1, 1963; COD 9008710). The relaxed volume is 9.3% larger.", "The calculation began from the structure of COD 9009738 (the Crystallography Open Database).", "That cell is probably in kX units, and so 0.2% too short, which makes its volume 0.6% too small."], "notes_on_the_results": {"notes": ["Relaxed RbI: space group Fm-3m, 2 atoms in the primitive cell, 54.08 Å³ per atom, 3.26 g/cm³", "Neighbours: Rb has 6 I at 3.78 Å [RbI₆ octahedron]. I has 6 Rb at 3.78 Å.", "Formation energy: −1.585 eV per atom, from bcc Rb (space group Im-3m) and solid I₂ (space group Cmce).", "Magnetism: no moments survive from a start with parallel spins.", "Band gap (BEEF-vdW): 3.81 eV, direct, at Γ. Spin–orbit coupling, which is left out, may narrow this gap. In our tests on 207 iodides, pooled over methods from PBE and r²SCAN to hybrids and G₀W₀, it took 0.2 eV off the gap in the median, and up to 0.5."]}, "run_times": {"this_calculation": ["VASP, BEEF-vdW single point (2 atoms, 4×4×4 k-mesh, spin-polarised, light settings): 17 s on 16 vCPUs (Intel Xeon).", "The learned potential PET-OMat, finite-difference Hessian to precondition DFT's relaxation, 2 runs (2 atoms): 6 to 8 s each on 4 vCPUs (AMD EPYC).", "VASP, BEEF-vdW relaxation, 2 runs (2 atoms, 3 steps): 46 s (4×4×4 k-mesh) and 49 s (6×6×6 k-mesh) on 16 vCPUs.", "VASP, BEEF-vdW single point with band energies (2 atoms, 5×5×5 k-mesh, bands at 31 k-points): 26 s on 16 vCPUs (Intel Xeon).", "Together these used 38 vCPU-minutes."]}}